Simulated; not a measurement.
{"formula": "ZnMo2O4", "space_group": "Fd-3m", "property": "dielectric response", "method": {"name": "r²SCAN+U (U = 2.7 eV on Mo) finite displacements for the vibrations and the Born charges, by forces and Berry phases, and HSE06 perturbation theory for the electronic permittivity, at 0 K, in its magnetic order and averaged over that order's domains", "program": "dft", "known_error": "In our tests of this method on magnetic insulators in which HSE06 gave a value, most of them with a U, the electronic permittivity was typically 5% from the measured one (12 crystals, whose mean errors reached 10%), and the static one typically 7% (15, many measured at room temperature, whose mean errors reached 21%), but no tested crystal had a moment on a 4d or 5d metal."}, "notes": ["The indices and the reflectance, at normal incidence, hold well below the gap and above the vibrations, and the polarisability is by Clausius and Mossotti's relation.", "Tensors have x along a and y in the plane of a and b, and a Born tensor is that of the atom at its site's listed position, with a row for each direction of the field.", "The listed frequencies are harmonic, at Γ and transverse, with each degenerate set given once. Stability away from Γ wasn't calculated.", "The remaining notes are on the crystal's structure and ground state.", "The gap in r²SCAN+U may be too narrow, but a U on Mo or W can also open a gap in a crystal that is really a metal.", "r²SCAN+U can choose the wrong magnetic order, or give one to a crystal that really has none."], "caution": "Some of these results are doubtful; see the notes after them.", "structure": {"origin_choice": 2, "cell": {"a": 8.763}, "sites": [["Zn", "8a", 0.125, 0.125, 0.125], ["Mo", "16d", 0.5, 0.5, 0.5], ["O", "32e", 0.2558, 0.2558, 0.2558]], "relaxed_in": "r²SCAN+U (U = 2.7 eV on Mo)", "starting_structure": "a calculated one from the Materials Project"}, "values": {"static_permittivity": 10.2, "electronic_permittivity": 5.52, "ionic_permittivity": 4.71, "refractive_index": 2.35, "principal_refractive_indices": [2.349, 2.349, 2.349], "birefringence": 0.0, "reflectance_below_the_gap": 0.162, "electronic_polarisability_Å3_per_formula_unit": 12.1, "static_permittivity_tensor": [[10.2, 0, 0], [0, 10.2, 0], [0, 0, 10.2]], "electronic_permittivity_tensor": [[5.52, 0, 0], [0, 5.52, 0], [0, 0, 5.52]], "born_charges_e": [{"site": "Zn", "mean": 2.38}, {"site": "Mo", "mean": 3.11, "tensor": [[3.11, 0.49, 0.49], [0.49, 3.11, 0.49], [0.49, 0.49, 3.11]]}, {"site": "O", "mean": -2.15, "tensor": [[-2.15, -0.01, -0.01], [-0.01, -2.15, -0.01], [-0.01, -0.01, -2.15]]}], "infrared_active_frequencies_cm-1": [149, 261, 441, 550], "permittivity_that_each_adds": [0.52, 0.37, 3.16, 0.66], "other_optical_frequencies_cm-1": [151, 177, 220, 281, 417, 420, 425, 434, 477, 552, 591, 624], "highest_polar_longitudinal_frequency_cm-1": 625}, "ground_state": {"method": "r²SCAN+U", "program": "dft", "energy_above_hull_meV_per_atom": 0, "magnetic_order": "antiferromagnetic"}, "notes_on_the_results": {"notes": ["Perturbation theory here doesn't take r²SCAN with spin, so the electronic permittivity is HSE06's, on the same structure. The field's k-mesh was a little too coarse. So HSE06's response is corrected by half of the change that PBEsol+U shows from that mesh to a converged one, since HSE06's electronic permittivity changed by about that share in our tests. Uncorrected, the mean electronic permittivity is 5.51.", "Of the 4.71 that the ions add to the mean permittivity, 3.16 comes from the vibration at 441 cm⁻¹ (kinetic energy 78% O and 22% Mo), 0.66 from that at 550 cm⁻¹ (85% O and 14% Mo) and 0.52 from that at 149 cm⁻¹ (46% Mo, 43% Zn and 11% O). The polar vibrations' mean frequency, weighted by what each adds and taken over inverse squares, is 315 cm⁻¹.", "The lowest optical vibration's kinetic energy is 46% Mo, 43% Zn and 11% O, and the highest one's 100% O.", "The structure's symmetry forbids piezoelectricity.", "For comparison, the crystal was relaxed again and calculated wholly in PBEsol, with a U of 4.38 eV on Mo. Its volume there is 0.8% smaller. Its gap on the k-mesh is then 2.12 eV. That gives a mean electronic permittivity of 5.20 and a static one of 9.77, with the lowest vibration at 149 cm⁻¹. That relaxation, and any run in PBEsol with phonons or Berry phases, count in this record's times, but not in its values.", "The remaining notes are on the crystal's structure and ground state.", "The crystal's relaxation began in space group R-3m with 14 atoms in the primitive cell, and ended within 0.03 Å of the higher symmetry of space group Fd-3m.", "In its magnetic order, a distortion strains the crystal by up to 0.9% and shifts atoms by up to 0.04 Å, which is averaged out in the structure that is given.", "A U works against bonds between atoms of Mo or W, and favours moments in their place. In this crystal, atoms of Mo or W have moments, and their polyhedra share edges or faces. Not all such neighbours really bond. But if these do, their moments, their couplings and the gap may be false, and a form with shorter bonds may be more stable. An oxide may also seem much more stable than it is: of 36 with such moments, the U lowered the energy above the hull in 28, and by over 100 meV per atom in 11."]}, "run_times": {"this_property": ["r²SCAN+U finite-difference Γ-point phonons with their ground state (28 atoms, 48 k-points, spin-polarised): 59 min on 16 vCPUs (AMD EPYC).", "r²SCAN+U single point with Berry-phase polarisation, 43 runs (28 atoms, 100 k-points, spin-polarised): 2.3 to 5.2 min each on 16 vCPUs (AMD EPYC), summing to 2.7 h.", "HSE06 single point (28 atoms, 18 k-points, spin-polarised): 67 s on 16 vCPUs (AMD EPYC).", "HSE06 DFPT permittivity and Born charges with their ground state (28 atoms, 18 k-points, spin-polarised): 19 min on 32 vCPUs (AMD EPYC).", "PBEsol+U single point, 2 runs (28 atoms, spin-polarised): 20 s (36 k-points) and 29 s (108 k-points) on 4 vCPUs (AMD EPYC).", "PBEsol+U single point (28 atoms, 120 k-points, spin-polarised): 29 s on 16 vCPUs (AMD EPYC).", "PBEsol+U single point with band energies, 4 runs (28 atoms, spin-polarised): from 20 s (108 k-points, bands at 12 k-points) to 71 s (120 k-points, bands at 85 k-points) on 16 vCPUs (AMD EPYC), summing to 2.6 min.", "PBEsol+U DFPT permittivity and Born charges with their ground state (28 atoms, 18 k-points, spin-polarised): 1.9 min on 16 vCPUs (AMD EPYC).", "PBEsol+U DFPT permittivity and Born charges with their ground state (28 atoms, 48 k-points, 288-point k-mesh for the field's response in a reduced basis, spin-polarised): 6.7 min on 32 vCPUs (AMD EPYC).", "PBEsol+U relaxation (28 atoms, 36 k-points, spin-polarised, 8 steps): 33 s on 16 vCPUs (AMD EPYC).", "PBEsol+U DFPT Γ-point phonons, permittivity and Born charges with their ground state (28 atoms, 75 k-points, 144-point k-mesh for the field's response in a reduced basis, spin-polarised): 36 min on 16 vCPUs (AMD EPYC).", "Together these used 84 vCPU-hours."]}}